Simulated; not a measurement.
{"material": "amorphous SiO₂/largely crystalline HfO₂ with an oxide layer of 50% Rb and 50% Zr", "family": "dipole layers between amorphous silica and largely crystalline hafnia", "design": {"dopant": "Rb", "codopant": "Zr", "share": 50}, "added_cations_1e14_per_cm2": {"Rb": 3.63, "Zr": 3.63}, "method": "Learned potentials made this structure. NEP89 quenched the two films, and PET-MAD relaxed them, and then, with every mass set to 25 u, melted the middle of the stack at 5000 K, held it at 3200 K for 4.5 ps, cooled it to 1400 K in 9 ps and then to 100 K, and relaxed it. r²SCAN at 500 eV (PAW, Γ point, dipole correction) then relaxed it for up to 12 steps, towards 0.12 eV/Å. Atoms tagged 0 stayed where the potentials put them, and those tagged 2 moved as one body. The undoped stacks' and crystalline oxides' values were calculated beforehand in the DFT code, with the same PAW files. A threshold shift is the vacuum step of a blank, which is the same stack with a layer of HfO₂, less this stack's.", "check_against_measurements": "This method missed its check: for six elements, differences between mean shifts were 0.32 V off, where 0.25 was allowed and predicting no change gives 0.44. That supports a large change's direction, and not its size. The other quantities are unchecked. No measured shift was compared for Rb. No measured shift was compared for Zr.", "limits": "There is no silicon channel, gate metal or fixed charge, and the layer was put at the interface by hand. The potentials have no explicit long-range electrostatics. PET-MAD's energies favour large dipoles more than r²SCAN's do, so it probably exaggerates differences between layers. The slab's free faces can set its gap. The melt's height is fixed by an assumed volume for each oxide, which the added thickness mostly repeats.", "note": "This is one small glass. Its step scatters from glass to glass by 0.6 to 1.2 V, depending on the layer, so only the mean of many is a prediction. A state's shares are as the DFT code divides it among the atoms, and another division would give other shares.", "zero_of_the_shifts": "The blank only adds HfO₂ to HfO₂, which should shift nothing, yet its vacuum step lies 0.26 ± 0.05 V from that of the stack with no layer, for an unknown cause. So the zero of these shifts is unsure by about that much, and those from the blank were mostly more negative than the measured ones.", "threshold_shift_of_all_cells_V": {"mean": -1.13, "standard_error": 0.084, "cells": 127, "mean_from_the_stack_with_no_layer": -0.869}, "r2SCAN": {"vacuum_step_hafnia_less_silica_eV": 0.137, "slab_gap_eV": 3.793, "highest_filled_state_shares": {"O": 0.95, "Si": 0.0, "Hf": 0.04, "Zr": 0.0, "Rb": 0.0}, "lowest_empty_state_shares": {"O": 0.68, "Si": 0.21, "Hf": 0.0, "Zr": 0.07, "Rb": 0.03}, "threshold_shift_V": -1.754, "largest_force_left_eV_per_angstrom": 0.052, "dopants": {"Rb": {"effective_coordination_number": 6.33, "oxygen_bond_angstrom": 2.954, "share_of_its_oxygens_on_Si": 0.61, "share_of_its_oxygens_on_Hf": 0.54}, "Zr": {"effective_coordination_number": 5.03, "oxygen_bond_angstrom": 2.064, "share_of_its_oxygens_on_Si": 0.35, "share_of_its_oxygens_on_Hf": 0.59}}, "Si_O_Si_bridges": 43, "oxygens_on_one_Si": 10, "O_O_bonds": 0}, "structure_from_the_learned_potentials": {"cell_angstrom": [10.5, 10.5, 29.0], "elements": "O O O O Si O Si O O O O O Si O O Si Si Si O Si Si O O O Si O Si O O Si O O O Si O O O O O Si Si O O Si O O O O O Si Si O O O O O O Si Si O Si O O O Si Si O O Si O O Si O O Hf Hf O O O O O O O O O Hf Hf O Hf O Hf Hf Hf Hf O O Hf O Hf O O O O O O O O Hf Hf O Hf Hf Hf O O O Hf O O O O O O Hf O Hf O O O O O O Hf Hf O O O Hf O O O O Hf Hf O O Zr O Rb O O O Rb Zr Rb Zr O O Rb Zr O O", "tags": "101100001101111010111001000011101101111100010001011101000000111001010010112112121122211212111222212212111212222211222221211211111212212111122212111111111111111111", "positions_angstrom": [[3.619, 8.908, 9.403], [8.443, 6.073, 7.643], [4.862, 6.58, 10.364], [6.227, 10.082, 11.938], [9.724, 2.888, 8.124], [2.887, 0.908, 7.829], [4.263, 3.494, 6.797], [10.034, 6.24, 5.633], [0.844, 9.256, 9.896], [2.444, 2.02, 10.297], [4.219, 4.968, 6.13], [8.006, 7.835, 12.054], [3.485, 1.781, 9.113], [5.264, 4.019, 15.02], [8.998, 5.392, 12.962], [7.697, 0.242, 5.654], [1.407, 2.849, 14.085], [8.454, 5.959, 6.01], [6.962, 1.796, 10.772], [8.946, 3.702, 13.21], [6.766, 8.745, 12.694], [3.634, 6.554, 7.992], [2.22, 6.694, 5.827], [9.03, 3.194, 11.645], [1.938, 1.7, 6.742], [7.77, 4.581, 5.42], [6.352, 8.117, 5.914], [4.83, 7.526, 5.769], [8.876, 6.146, 10.355], [6.092, 0.457, 10.584], [4.103, 5.542, 12.802], [3.028, 2.708, 6.041], [8.914, 8.82, 8.85], [8.663, 5.248, 9.031], [8.655, 2.882, 6.937], [9.174, 1.973, 9.346], [9.182, 9.523, 15.921], [5.492, 7.742, 12.733], [2.19, 3.804, 15.116], [8.162, 2.756, 10.361], [7.491, 9.409, 8.297], [9.236, 10.458, 5.21], [0.541, 7.594, 7.728], [2.333, 8.934, 10.476], [6.641, 9.567, 5.182], [3.904, 3.24, 8.389], [10.012, 4.357, 8.759], [6.627, 9.911, 9.512], [6.643, 8.289, 7.496], [3.71, 7.255, 9.462], [5.202, 6.322, 11.963], [2.534, 9.849, 11.768], [7.672, 0.173, 7.288], [6.659, 5.574, 11.87], [0.144, 10.117, 7.495], [0.609, 8.67, 5.327], [5.844, 3.1, 6.626], [0.024, 8.908, 8.576], [0.727, 7.261, 6.128], [7.322, 1.73, 5.102], [8.141, 6.225, 11.825], [10.314, 3.263, 14.009], [2.371, 7.254, 10.484], [1.306, 0.767, 5.57], [0.179, 10.134, 5.865], [7.62, 9.802, 15.597], [0.671, 2.4, 7.543], [7.61, 4.066, 9.496], [3.73, 6.478, 6.394], [7.495, 7.1, 5.368], [4.642, 1.006, 10.053], [7.357, 3.101, 6.008], [8.976, 5.43, 20.268], [3.911, 3.693, 18.332], [7.318, 7.152, 23.47], [2.778, 3.817, 20.024], [3.345, 0.486, 18.269], [8.466, 1.902, 23.898], [7.678, 8.974, 20.404], [8.792, 3.653, 22.085], [6.695, 8.848, 16.516], [0.868, 10.32, 18.877], [3.216, 5.398, 23.895], [0.818, 3.649, 21.892], [0.779, 8.901, 23.85], [2.398, 0.36, 20.055], [3.633, 5.158, 14.771], [8.467, 8.9, 23.898], [8.066, 3.711, 19.604], [6.066, 3.654, 21.885], [5.295, 8.842, 17.881], [4.917, 1.847, 18.374], [1.621, 7.432, 19.856], [7.318, 3.652, 23.471], [3.222, 8.905, 23.894], [6.025, 8.903, 23.839], [4.658, 8.904, 22.365], [3.992, 1.877, 20.299], [9.909, 8.902, 22.376], [3.221, 1.902, 23.894], [6.74, 4.711, 18.472], [3.537, 3.652, 22.077], [1.374, 9.417, 16.253], [2.806, 8.953, 20.434], [5.868, 10.447, 18.848], [3.542, 7.153, 22.085], [3.969, 9.258, 16.33], [4.657, 1.904, 22.364], [7.321, 0.151, 23.471], [0.777, 1.904, 23.853], [9.909, 1.903, 22.377], [2.071, 3.651, 23.475], [7.652, 0.36, 19.93], [1.068, 1.727, 16.867], [8.79, 7.155, 22.08], [6.021, 5.403, 23.842], [2.071, 7.152, 23.476], [6.068, 7.151, 21.883], [0.82, 7.155, 21.891], [6.274, 7.261, 18.745], [3.541, 0.155, 22.078], [4.36, 5.258, 20.312], [7.401, 9.162, 14.08], [2.076, 0.152, 23.476], [1.709, 5.426, 19.726], [8.251, 7.254, 19.643], [2.233, 6.669, 14.962], [10.197, 8.247, 20.0], [9.175, 1.872, 20.322], [0.773, 5.406, 23.843], [8.899, 0.149, 18.364], [8.463, 5.405, 23.894], [4.655, 5.402, 22.367], [4.977, 5.654, 18.459], [6.025, 1.905, 23.838], [1.449, 2.268, 19.674], [1.123, 7.504, 17.889], [10.383, 1.67, 18.495], [8.934, 7.455, 17.826], [8.794, 0.152, 22.085], [0.82, 0.151, 21.896], [6.069, 0.151, 21.885], [10.172, 9.038, 17.664], [9.905, 5.405, 22.37], [4.694, 1.616, 13.121], [7.142, 0.834, 15.517], [2.994, 1.355, 12.214], [4.322, 6.083, 16.456], [1.487, 4.684, 10.649], [1.906, 1.252, 14.22], [7.641, 3.193, 13.937], [3.707, 7.478, 18.44], [0.245, 8.879, 13.722], [5.882, 2.206, 14.674], [0.341, 5.022, 16.894], [2.572, 0.577, 16.312], [2.023, 3.079, 12.607], [6.674, 2.178, 19.409], [7.33, 6.046, 15.829], [2.693, 7.726, 16.57], [4.576, 1.636, 16.317], [9.275, 3.314, 18.137]]}, "structure_after_r2SCAN": {"cell_angstrom": [10.5, 10.5, 29.0], "elements": "O O O O Si O Si O O O O O Si O O Si Si Si O Si Si O O O Si O Si O O Si O O O Si O O O O O Si Si O O Si O O O O O Si Si O O O O O O Si Si O Si O O O Si Si O O Si O O Si O O Hf Hf O O O O O O O O O Hf Hf O Hf O Hf Hf Hf Hf O O Hf O Hf O O O O O O O O Hf Hf O Hf Hf Hf O O O Hf O O O O O O Hf O Hf O O O O O O Hf Hf O O O Hf O O O O Hf Hf O O Zr O Rb O O O Rb Zr Rb Zr O O Rb Zr O O", "tags": "101100001101111010111001000011101101111100010001011101000000111001010010112112121122211212111222212212111212222211222221211211111212212111122212111111111111111111", "positions_angstrom": [[3.532, 9.01, 9.337], [8.443, 6.073, 7.643], [4.871, 6.752, 10.266], [5.908, 10.128, 11.89], [9.724, 2.888, 8.124], [2.887, 0.908, 7.829], [4.263, 3.494, 6.797], [10.034, 6.24, 5.633], [0.794, 9.289, 9.91], [2.504, 1.987, 10.275], [4.219, 4.968, 6.13], [7.743, 7.95, 11.901], [3.523, 1.769, 9.077], [4.94, 4.453, 14.852], [8.794, 5.592, 12.927], [7.697, 0.242, 5.654], [1.058, 3.094, 13.94], [8.454, 5.959, 6.01], [6.974, 1.766, 10.792], [8.668, 3.919, 13.187], [6.514, 8.809, 12.623], [3.634, 6.554, 7.992], [2.22, 6.694, 5.827], [8.863, 3.339, 11.655], [1.938, 1.7, 6.742], [7.77, 4.581, 5.42], [6.352, 8.117, 5.914], [4.83, 7.526, 5.769], [8.752, 6.191, 10.314], [6.064, 0.471, 10.525], [3.821, 5.643, 12.544], [3.028, 2.708, 6.041], [8.917, 8.793, 8.798], [8.642, 5.239, 9.024], [8.655, 2.882, 6.937], [9.177, 2.005, 9.374], [8.818, 9.943, 15.745], [5.289, 7.752, 12.738], [1.91, 4.142, 14.81], [8.115, 2.784, 10.354], [7.491, 9.409, 8.297], [9.236, 10.458, 5.21], [0.541, 7.594, 7.728], [2.292, 8.999, 10.476], [6.641, 9.567, 5.182], [3.904, 3.24, 8.389], [10.012, 4.357, 8.759], [6.729, 9.862, 9.59], [6.643, 8.289, 7.496], [3.672, 7.367, 9.406], [5.047, 6.385, 11.866], [2.476, 9.913, 11.762], [7.672, 0.173, 7.288], [6.493, 5.628, 11.784], [0.144, 10.117, 7.495], [0.609, 8.67, 5.327], [5.844, 3.1, 6.626], [0.024, 8.908, 8.576], [0.727, 7.261, 6.128], [7.322, 1.73, 5.102], [7.951, 6.338, 11.742], [9.972, 3.455, 14.052], [2.357, 7.325, 10.448], [1.306, 0.767, 5.57], [0.179, 10.134, 5.865], [7.256, 10.104, 15.398], [0.671, 2.4, 7.543], [7.572, 4.052, 9.421], [3.73, 6.478, 6.394], [7.495, 7.1, 5.368], [4.781, 1.02, 9.743], [7.357, 3.101, 6.008], [8.513, 5.913, 20.062], [3.422, 4.167, 18.134], [6.703, 7.654, 23.263], [2.261, 4.288, 19.811], [2.929, 0.925, 18.12], [7.851, 2.404, 23.69], [7.238, 9.451, 20.194], [8.177, 4.156, 21.878], [6.283, 9.292, 16.385], [0.424, 10.794, 18.609], [2.6, 5.901, 23.688], [0.203, 4.152, 21.685], [0.164, 9.404, 23.643], [1.885, 0.841, 19.865], [3.293, 5.54, 14.564], [7.852, 9.402, 23.691], [7.624, 4.19, 19.391], [5.451, 4.156, 21.678], [4.848, 9.321, 17.707], [4.46, 2.338, 18.23], [1.112, 7.871, 19.674], [6.703, 4.154, 23.264], [2.606, 9.408, 23.687], [5.41, 9.406, 23.632], [4.042, 9.406, 22.157], [3.469, 2.377, 20.104], [9.294, 9.405, 22.168], [2.605, 2.405, 23.686], [6.275, 5.214, 18.324], [2.922, 4.154, 21.87], [0.953, 9.795, 16.061], [2.292, 9.428, 20.209], [5.41, 10.925, 18.676], [2.927, 7.655, 21.878], [3.531, 9.668, 16.137], [4.042, 2.406, 22.157], [6.706, 0.653, 23.264], [0.161, 2.406, 23.645], [9.294, 2.406, 22.17], [1.456, 4.153, 23.267], [7.183, 0.831, 19.721], [0.629, 2.206, 16.652], [8.175, 7.658, 21.872], [5.406, 5.905, 23.635], [1.456, 7.654, 23.268], [5.453, 7.653, 21.676], [0.205, 7.657, 21.684], [5.793, 7.74, 18.58], [2.926, 0.657, 21.87], [3.795, 5.762, 20.107], [7.168, 9.212, 13.996], [1.46, 0.654, 23.269], [1.171, 5.877, 19.508], [7.755, 7.713, 19.418], [1.892, 7.067, 14.697], [9.713, 8.716, 19.708], [8.698, 2.367, 20.092], [0.158, 5.909, 23.636], [8.437, 0.605, 18.161], [7.848, 5.907, 23.687], [4.039, 5.904, 22.159], [4.496, 6.129, 18.289], [5.41, 2.407, 23.631], [0.939, 2.737, 19.454], [0.688, 7.906, 17.676], [9.892, 2.13, 18.254], [8.456, 7.875, 17.605], [8.178, 0.654, 21.878], [0.204, 0.654, 21.688], [5.453, 0.654, 21.678], [9.728, 9.437, 17.497], [9.29, 5.908, 22.163], [4.375, 1.954, 12.984], [6.752, 1.09, 15.105], [2.676, 1.462, 12.258], [3.873, 6.474, 16.282], [1.803, 4.681, 10.327], [1.621, 1.525, 14.168], [7.304, 3.512, 13.853], [3.265, 7.942, 18.234], [-0.136, 9.053, 13.581], [5.503, 2.587, 14.566], [0.038, 5.347, 16.66], [2.1, 0.929, 16.235], [1.498, 3.134, 12.38], [6.213, 2.674, 19.212], [6.95, 6.399, 15.707], [2.281, 8.11, 16.367], [4.247, 2.06, 16.184], [8.789, 3.781, 17.881]]}, "run_times": ["melt and quench of 2 cells with the learned potential PET-MAD, 64 runs (162 atoms): 2,123 to 4,220 s each on 4 vCPUs (AMD EPYC, Intel Xeon).", "r²SCAN relaxation, 127 runs (162 atoms): 100 to 1,238 s each on 16 vCPUs (AMD EPYC, Intel Xeon).", "HSE06 single point, 4 runs (162 atoms): 411 to 592 s each on 16 vCPUs (AMD EPYC)."]}